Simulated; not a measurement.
{"formula": "CaF2", "space_group": "P-62m", "property": "band gap under pressure", "method": {"name": "r²SCAN, from cells of slightly less and more volume with the shape and atoms relaxed, at 0 K", "program": "dft", "known_error": "In our tests of r²SCAN on nine mostly stiff crystals without moments, the gap's dE/d ln V was on average 1.0 eV from the measured one and its dE/dP 7 meV per GPa, though a soft crystal's error per GPa can be many times that."}, "notes": ["The remaining notes are on the crystal's structure and ground state.", "The gap of a halide in r²SCAN is typically 25 to 35% too narrow, by our tests."], "structure": {"cell": {"a": 6.007, "c": 3.489}, "sites": [["Ca", "1a", 0, 0, 0], ["Ca", "2d", "1/3", "2/3", 0.5], ["F", "3f", 0.4107, 0, 0], ["F", "3g", 0.7422, 0, 0.5]], "relaxed_in": "r²SCAN", "starting_structure": "a calculated one from the Open Quantum Materials Database"}, "values": {"gap_slope_with_pressure_meV_per_GPa": 31.9, "gap_slope_with_log_volume_eV": -3.13, "least_direct_gap_slope_with_log_volume_eV": -2.9, "hydrostatic_bulk_modulus_GPa": 98.1}, "measured": ["Measured on CaF2 (fluorite, Fm-3m): bulk modulus 81 GPa (isothermal, diamond anvil cell XRD).", "Measured on CaF2 (Fm-3m): bulk modulus 82.74 GPa.", "Measured on CaF2 (Fm-3m): bulk modulus 82.71 GPa (single crystal)."], "ground_state": {"method": "r²SCAN", "program": "dft", "energy_above_hull_meV_per_atom": 45, "band_gap_eV": 7.86, "magnetic_order": "none"}, "notes_on_the_results": {"notes": ["With 2% less and more volume (steps of 0.02 in ln V), and the shape and atoms relaxed, the pressure changes by +2.05 and −1.87 GPa, which is a bulk modulus of 98.1 GPa. Each 1% of volume changes a by 0.30% and c by 0.41%.", "The r²SCAN gap changes by +59 meV when squeezed and by −66 meV when stretched, so dE/d ln V is −3.13 eV and dE/dP is 31.9 meV per GPa.", "The least direct gap changes by +55 meV when squeezed and by −61 meV when stretched, so its dE/d ln V is −2.90 eV and its dE/dP is 29.6 meV per GPa.", "The remaining notes are on the crystal's structure and ground state.", "The crystal lies 45 meV per atom above another structure of this formula, a measured one (COD 2300449) in space group Fm-3m."]}, "run_times": {"this_property": ["r²SCAN relaxation in a fixed cell, 5 runs (9 atoms, 396 k-points): from 13 s to 20 s (both of those: 1 step) on 4 vCPUs (Intel Xeon), summing to 86 s.", "r²SCAN single point with band energies, 3 runs (9 atoms, 112 k-points): from 11 s (bands at 50 k-points) to 13 s (bands at 49 k-points) on 4 vCPUs (Intel Xeon), summing to 36 s.", "Together these used 8.1 vCPU-minutes."]}}